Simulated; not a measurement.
{"formula": "YRhF6", "space_group": "R-3", "property": "lattice thermal conductivity", "of": {"temperature_K": 600}, "method": {"name": "the phonons' Boltzmann equation with three-phonon, four-phonon and isotope scattering, and wave-like tunnelling between branches, on forces from r²SCAN", "program": "The DFT code, phono3py 4.13 and FourPhonon 1.3, with our own scripts for the force constants", "known_error": "In our test of r²SCAN near 300 K on 7 crystals with such strongly damped phonons, it was typically a factor of 1.4 from the measured value, and mostly too low."}, "notes": ["The crystal is taken as perfectly ordered, and any mixing of its elements on one kind of site, as in a solid solution, would usually lower the conductivity, and greatly if their masses differ widely.", "The conductivity is a mean over directions, for the perfect lattice as it is at 0 K, whether or not that survives to this temperature.", "The force constants were fitted to the forces in 170 randomly displaced supercells, with Born charges found by perturbation theory with r²SCAN.", "The strongest bonds set the cubic forces' share, which says little of a loosely held atom.", "The carriers' medians are weighted by the heat that each mode carries, and that of the free path needn't be the product of the other two. These medians follow whichever modes still carry the heat, so more scattering can raise them.", "Branches are counted from the lowest at each wavevector.", "The phonons' mesh has 1,089 wavevectors, and a listed mode's share of the heat is that of all its equivalent wavevectors together. The modes nearest Γ also stand for the longer waves that the mesh misses, so their shares, and those of the lowest frequencies, depend on the mesh. The four-phonon rates are sampled at random, so the lifetime and share of a mode that is scattered mostly that way can be far off.", "Tunnelling between branches is in the conductivity, and is left out of the shares of the heat and of the medians.", "Wavevectors q are in the reciprocal axes of the conventional cell.", "The remaining notes are on the crystal's structure and ground state.", "In our tests on compounds of Rh, Ir, Pd, Pt or Au with oxygen or a halogen, the gap in r²SCAN was typically 30 to 50% narrower than HSE06's, which may itself be too wide."], "caution": "Some of these results are doubtful; see the notes after them.", "values": {"conductivity_W_per_m_K": 1.5, "conductivity_by_axis_W_per_m_K": {"a": 1.3, "b": 1.3, "c": 2.0}, "isotopically_pure_conductivity_W_per_m_K": 1.5, "conductivity_in_100_nm_grains_W_per_m_K": 1.4, "conductivity_by_axis_within_one_100_nm_grain_W_per_m_K": {"a": 1.2, "b": 1.2, "c": 1.8}, "frequency_below_which_heat_is_carried_in_100_nm_grains_cm-1": {"50%": 47, "90%": 235}, "percent_of_heat_by_the_lowest_three_branches_in_100_nm_grains": 75, "lattice_thermal_diffusivity_mm2_per_s": 0.57, "isochoric_heat_capacity_MJ_per_m3_K": 2.69, "heat_carriers": {"median_free_path_nm": 6.7, "median_speed_km_per_s": 2.5, "median_lifetime_ps": 2.4, "percent_of_heat_capacity_that_carries_half_the_heat": 1.1}, "frequency_below_which_heat_is_carried_cm-1": {"50%": 43, "90%": 193}, "percent_of_heat_by_frequency_cm-1": {"0 to 50": 59, "50 to 100": 19, "100 to 150": 8, "150 to 200": 3, "200 to 250": 2, "250 to 300": 3, "over 300": 4}, "percent_of_heat_by_branch": {"1": 29, "2": 33, "3": 16, "4": 1, "5": 1, "6": 5, "7 to 24": 14}, "modes_that_carry_the_most_heat": [{"branch": 2, "at": "q = (1/11, 0, 0)", "equivalent_wavevectors": 6, "frequency_cm-1": 15, "speed_km_per_s": 3.4, "lifetime_ps": 19, "percent_of_heat": 6.2}, {"branch": 2, "at": "q = (0, 1/11, 1/3)", "equivalent_wavevectors": 6, "frequency_cm-1": 21, "speed_km_per_s": 3.0, "lifetime_ps": 16, "percent_of_heat": 4.1}, {"branch": 3, "at": "q = (1/11, 0, 0)", "equivalent_wavevectors": 6, "frequency_cm-1": 23, "speed_km_per_s": 4.0, "lifetime_ps": 8.6, "percent_of_heat": 4.0}, {"branch": 1, "at": "q = (1/11, 0, 0)", "equivalent_wavevectors": 6, "frequency_cm-1": 13, "speed_km_per_s": 2.9, "lifetime_ps": 16, "percent_of_heat": 3.9}, {"branch": 3, "at": "q = (0, 0, 1/3)", "equivalent_wavevectors": 2, "frequency_cm-1": 29, "speed_km_per_s": 3.8, "lifetime_ps": 10, "percent_of_heat": 1.9}, {"branch": 1, "at": "q = (0, 1/11, 1/3)", "equivalent_wavevectors": 6, "frequency_cm-1": 17, "speed_km_per_s": 2.2, "lifetime_ps": 12, "percent_of_heat": 1.8}, {"branch": 2, "at": "q = (2/11, −1/11, 1/3)", "equivalent_wavevectors": 6, "frequency_cm-1": 33, "speed_km_per_s": 3.5, "lifetime_ps": 6.2, "percent_of_heat": 1.7}, {"branch": 3, "at": "q = (1/11, 0, 1/3)", "equivalent_wavevectors": 6, "frequency_cm-1": 38, "speed_km_per_s": 3.8, "lifetime_ps": 3.8, "percent_of_heat": 1.6}], "heat_capacity_weighted_anharmonic_linewidth_percent_of_frequency": 8.0, "cubic_forces_at_classical_thermal_displacements_percent_of_harmonic": 26, "four_phonon_percent_of_heat_carrying_phonons_scattering": 26, "tunnelling_percent_of_conductivity": 29}, "structure": {"cell": {"a": 5.273, "c": 14.603}, "sites": [["Y", "3a", 0, 0, 0], ["Rh", "3b", 0, 0, 0.5], ["F", "18f", 0.0213, 0.374, 0.2464]], "relaxed_in": "r²SCAN", "starting_structure": "a calculated one from the Alexandria database"}, "ground_state": {"method": "r²SCAN", "program": "dft", "energy_above_hull_meV_per_atom": 67, "magnetic_order": "none"}, "notes_on_the_results": {"notes": ["The conductivity would be 29% higher without four-phonon scattering, and 1% lower in the relaxation-time approximation.", "Our own correction for the longest sound waves, which phono3py's mesh samples poorly, gives 9% of the conductivity.", "The grains' walls are taken to scatter every phonon. The conductivity in grains includes 0.45 W/(m K) of tunnelling, which was calculated again with the walls' scattering added to the modes' widths. The values by axis within one grain include tunnelling.", "Tunnelling isn't calculated again for the mean values without four-phonon scattering and with one isotope of each element, but is held at 0.44 W/(m K).", "By the fitted force constants, the lowest optical mode at Γ is 118 cm⁻¹, with 100% of its kinetic energy on F; and the lowest mode of the waves that double the cell, at q = (0, 1/2, 1), is 44 cm⁻¹, moving the atoms mostly perpendicular to c, with 36% of its kinetic energy on Rh, 35% on F and 29% on Y. A mode can be low because its atoms are heavy, so these shares needn't show which atom is held most loosely.", "At 600 K its phonons are strongly damped. Heat then also shifts their frequencies, which is left out, and can change the value by a third or more.", "A separate calculation of its harmonic spectrum, by frozen waves, found no imaginary mode at its own wavevectors."]}, "run_times": {"this_property": ["Drawing of randomly displaced supercells: 2 s on 4 vCPUs (AMD EPYC).", "r²SCAN single point, 172 runs: from 5 s (24 atoms, 9 k-points) to 21 s (40 atoms, 9 k-points) on 4 vCPUs (AMD EPYC), summing to 41 min.", "r²SCAN single point, 2 runs (40 atoms, 12 k-points): 9 to 12 s each on 16 vCPUs (AMD EPYC).", "r²SCAN DFPT permittivity and Born charges with their ground state (8 atoms, 5×5×5 k-mesh, further k-points of its own for the field's response): 9 s on 16 vCPUs (AMD EPYC).", "phono3py and FourPhonon, phonon Boltzmann transport with three-phonon scattering and randomly sampled four-phonon processes, after a fit of force constants to given forces (8 atoms, 1,089 three-phonon q-points): 2.9 min on 16 vCPUs (AMD EPYC).", "Together these used 3.6 vCPU-hours."]}}